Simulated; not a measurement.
{"property": "core-level binding energies and their shifts (XPS)", "surface": "bare Si(100), with buckled dimers (p(2×2))", "species": "H2O2 (hydrogen peroxide), adsorbed whole. 1 of its O is bonded to 1 Si of the surface.", "structure_from": "r²SCAN+rVV10 in our DFT code relaxed it, after a search with a learned potential. It's the lowest structure found in which the adsorbate stays whole, but the search also met a lower product of a reaction. In that functional it lies at -1.05 eV from the clean slab and the free adsorbate.", "series": ["Core levels after adsorption of oxidants on bare Si(100), with buckled dimers (p(2×2)), changing the oxidant", "Core levels after adsorption of H2O2 on Si(100), changing how the surface is ended"], "slab": "The slab was cut from the bulk crystal, with 7 atomic layers and an H-capped back. The lowest 2 layers and their H are held. Here its cell has 56 Si, 18 H and 2 O in all, on 1.18 nm², which makes 0.85 of the added species per nm². The p(2×2) buckling stands in for the real face's closely related c(4×2).", "definition": "A binding energy is the energy that takes one electron out of that atom's core shell, with the other electrons relaxed and the nuclei held, as in the main line of an X-ray photoelectron spectrum (XPS). It counts from the clean face's vacuum level, with the substrate's own lines held where they are on the clean face, as spectra are aligned in practice. A measured spectrum counts from the sample's Fermi level, and so lies several eV lower, so it's the distances between the lines here, the substrate's included, that compare with one. A shift is this line less the other, so that a positive one is a higher binding energy. Its initial-state part is the change in the depth of the shell's Kohn–Sham level without a hole, and its final-state part is the rest, which is negative where the hole is better screened. Satellites, multiplets and vibrations are left out.", "method": "Plane-wave PAW DFT in VASP 6.6.1, in r²SCAN, HSE06 and PBEsol, all on that one structure, with a cutoff of 450 eV, real-space projectors, Gaussian smearing of 0.05 eV, a shifted 2×2 mesh, and the Coulomb kernel cut off across the vacuum. The PAW files are Si_GW, H and O. Each energy is the difference of two self-consistent total energies, with and without the hole (ΔSCF). The hole is spherical and has no spin, and the rest of the core is frozen. The runs have no spin. The electron leaves the slab. Our own classical correction turns the thin slab, with a hole in every cell, into a thick solid with one hole. It treats the hole as a charge in a layered dielectric (after Komsa and Pasquarello, Phys. Rev. Lett. 110, 095505, 2013), whose permittivity is the slab's own answer to a field in r²SCAN. With a hole the bands' fillings are held, with few or no empty bands, so VASP's warnings of too few bands and of their order are expected. The energy is minimised until a step gains under 3 meV, or for at most 16 steps (twice, if those still gain over 30), in PBEsol from the ground state's orbitals, and then in each other functional from the last one's. That aims at the state which grows out of the ground state, though where the hole pulls an empty level down, electrons can drift into it. HSE06 took one point of that mesh, plus r²SCAN's change from there to the whole mesh. Charges are Bader's, from critic2, and count the hole's own. They're only a rough guide to a shift, since a hole makes its atom's basin swell, and the border between two atoms of one element moves easily. So a species' gain of Bader electrons overstates what the hole draws from the slab, most of all where its atom is bonded to the surface. A bond here is a distance within about 0.4 Å of the sum of two covalent radii.", "scale": "The calculation gives only differences, so each functional is made to match one measured line of each element, which no shift depends on: O 1s at 539.9 eV in H2O gas (as given by Ozaki et al., 2016); Si 2p3/2 at 107.1 eV in SiH4 gas (our estimate from the 107.3 eV that Ozaki et al., 2016 give for Si 2p, which we take for the doublet's centre).", "known_errors": "Our lab check was on bare and ended faces of Si, Ge, diamond and SiC, small organic molecules on Si and Ge, and bare III–V faces. r²SCAN missed 31 measured shifts between two lines of one element in one sample by 0.12 eV on average, or 25% of their mean size (HSE06 by 0.12 eV and PBEsol by 0.14 eV), and by 0.6 at most, and had the right sign in 24 of the 25 of 0.2 eV or more. It missed 6 distances between lines of unlike elements by 0.17 eV on average, or 0.06% (HSE06 by 0.16 eV and PBEsol by 0.24 eV), and by 0.3 at most. In a change of those from one species or surface to another it missed by 0.23 eV, or 25% of the changes' mean size. That met our own marks. On the molecules by which we chose the PAW files, r²SCAN's shifts differed on average from those of all-electron PySCF, whose whole core relaxes, by 0.03 eV for O (2%; 8 molecules; 0.05 eV in the final-state part alone) and 0.18 eV for Si (7%; 6 molecules; 0.11 eV in the final-state part alone). In tests on a few insulators and semiconductors, a line moved by 0.03 eV on average and 0.16 at most with the holes twice as far apart, at the same coverage (21 holes, in PBEsol); by 0.03 eV on average and 0.10 at most with a thicker slab (9 holes, in PBEsol); by 0.01 eV on average and 0.08 at most with a finer k-mesh (15 holes, in PBEsol); by 0.03 eV on average and 0.13 at most with a cutoff of 600 eV and exact projectors (9 holes, in r²SCAN). No shift of a surface species from a free molecule was checked against measurements, and such a one also has the error of the face's vacuum level. The lines are for this coverage, and include the field of the species in the other cells. In three PBEsol tests outside metals, a quarter of the coverage moved a line by 0.14 to 0.37 eV, or 14 to 27% of the species' change to the vacuum level. A line also depends on its structure: bonds 0.02 Å shorter moved one molecule's Hf 4f by 0.22 eV.", "substrate": {"about": "Its own lines are of a hole on one atom near the clean slab's middle, which is only 4 Å under its outermost atoms, moved by their initial-state shifts to the mean of that element's atoms there.", "binding_energy_eV": {"Si 2p3/2": {"r²SCAN": 104.24, "HSE06": 104.29, "PBEsol": 104.34}}, "standard_deviation_of_those_atoms'_levels_in_r²SCAN_eV": {"Si": 0.17}, "electronic_permittivity_in_the_slab's_middle_in_r²SCAN": 13.0, "change_of_the_vacuum_level_from_the_clean_face's_in_r²SCAN_eV": -0.14}, "lines": [{"line": "O 1s", "atom": "O1", "which_is": "O in H2O2, bonded to H and O, and to Si of the surface", "atoms_like_it_with_itself": 1, "bond_lengths_ang": {"H": [0.99], "O": [1.46], "surface Si": [1.92]}, "height_over_the_clean_face's_outermost_heavy_atom_ang": 1.2, "doubt": "Its energy was slow to settle, probably as electrons drifted into a level that the hole pulls down. So every functional's value may include some or all of that transfer, and a measured line may be split, or lie higher. ", "binding_energy_eV": {"r²SCAN": 539.58, "HSE06": 539.92, "PBEsol": 539.37}, "shifts": [{"from": "free H2O2's O bonded to H and O", "eV": {"r²SCAN": -1.29, "HSE06": -0.98, "PBEsol": -1.6}, "initial-state_part_in_r²SCAN_eV": 3.0, "final-state_part_in_r²SCAN_eV": -4.29}], "in_r²SCAN": {"bader_charge_without_and_with_the_hole_e": [-0.83, -0.67], "species'_gain_of_bader_electrons_with_the_hole": 0.62, "correction_for_the_hole's_images_already_included_eV": 2.3}}, {"line": "O 1s", "atom": "O2", "which_is": "O in H2O2, bonded to H and O", "atoms_like_it_with_itself": 1, "bond_lengths_ang": {"H": [1.0], "O": [1.46]}, "height_over_the_clean_face's_outermost_heavy_atom_ang": 2.3, "doubt": "Its energy was slow to settle, probably as electrons drifted into a level that the hole pulls down. So every functional's value may include some or all of that transfer, and a measured line may be split, or lie higher. ", "binding_energy_eV": {"r²SCAN": 537.44, "HSE06": 537.9, "PBEsol": 537.21}, "shifts": [{"from": "free H2O2's O bonded to H and O", "eV": {"r²SCAN": -3.44, "HSE06": -2.99, "PBEsol": -3.77}, "initial-state_part_in_r²SCAN_eV": 1.48, "final-state_part_in_r²SCAN_eV": -4.92}], "in_r²SCAN": {"bader_charge_without_and_with_the_hole_e": [-0.56, -0.46], "species'_gain_of_bader_electrons_with_the_hole": 0.81, "correction_for_the_hole's_images_already_included_eV": 2.33}}, {"line": "Si 2p3/2", "atom": "Si3", "which_is": "surface Si bonded to 3 Si, and to O of the species", "atoms_like_it_with_itself": 1, "bond_lengths_ang": {"Si": [2.35, 2.35, 2.39], "species O": [1.92]}, "height_over_the_clean_face's_outermost_heavy_atom_ang": -0.5, "binding_energy_eV": {"r²SCAN": 105.18, "HSE06": 105.28, "PBEsol": 105.2}, "shifts": [{"from": "the substrate's own line", "eV": {"r²SCAN": 0.94, "HSE06": 0.99, "PBEsol": 0.86}, "initial-state_part_in_r²SCAN_eV": 0.82, "final-state_part_in_r²SCAN_eV": 0.12}], "in_r²SCAN": {"bader_charge_without_and_with_the_hole_e": [0.04, -0.6], "correction_for_the_hole's_images_already_included_eV": 2.27}}], "agreement_of_the_functionals": {"shifts_whose_sign_they_agree_on": 3, "shifts_whose_sign_they_disagree_on": 0, "their_mean_span": "0.51 eV, or 27% of the shifts' mean size"}, "clean_face's_top_atoms'_binding_energies_in_r²SCAN_eV": ["Si bonded to 3 Si, 0.0 Å deep: 103.74", "Si bonded to 4 Si, 1.5 Å deep: 104.27", "Si bonded to 3 Si, 0.7 Å deep: 104.46"], "structure": {"about": "In Å, with z along the outward normal. The atoms with lines are numbered, and the rest of the species and the slab's nearest atoms follow.", "cell_ang": [[10.872, 0.0, 0.0], [0.0, 10.872, 0.0], [0.0, 0.0, 22.0]], "atoms": ["O1 0.00 0.00 0.00", "O2 0.18 -0.88 1.16", "Si3 0.19 -0.81 -1.73", "H 0.82 -1.54 0.77", "H 0.71 0.68 0.10", "Si 1.06 1.12 -2.75", "Si -1.79 -1.70 -2.62", "Si 1.83 -2.47 -1.20", "Si 2.67 2.02 -1.22", "Si -0.46 -2.91 -4.15", "Si 2.28 -0.22 -4.22", "Si 3.48 -1.57 -2.67", "Si 0.90 -4.12 -2.63"]}, "run_times": ["the ground state of a slab in VASP, in PBEsol and then r²SCAN, with its answer to a field (76 atoms): 440 s on 16 vCPUs (AMD EPYC).", "the ground state of a slab in VASP, in PBEsol and then r²SCAN and then HSE06 (76 atoms): 439 s on 16 vCPUs (Intel Xeon).", "a core hole of a slab in VASP, in PBEsol and then r²SCAN, 3 runs (76 atoms): 204 to 380 s each on 16 vCPUs (AMD EPYC, Intel Xeon).", "a core hole of a slab in VASP, in PBEsol and then r²SCAN and then HSE06, 3 runs (76 atoms): 218 to 381 s each on 16 vCPUs (AMD EPYC, Intel Xeon)."]}